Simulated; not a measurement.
{"formula": "CaMgCl4", "space_group": "P2/m", "property": "effective masses", "method": {"name": "r²SCAN+rVV10 without spin–orbit coupling or phonons, as the bare bands' conductivity masses, averaged over each edge's carriers at 300 K", "program": "The DFT code and BoltzTraP2 26.3.1", "known_error": "In our tests against HSE06 with spin–orbit coupling, r²SCAN's mean masses were 8% off for the electrons of 12 semiconductors and 13% off for the holes of nine, which were mostly too light."}, "notes": ["The layers lie in the bc plane.", "A carrier's mass is the harmonic mean over directions.", "The distance to the next band is the least at one k-point, among the states within 0.1 eV of the edge.", "The remaining notes are on the crystal's structure and ground state.", "The gap of a halide in r²SCAN+rVV10 is typically 25 to 35% too narrow, by our tests."], "values": {"electron_mass_mₑ": 0.62, "electron_masses_by_direction_mₑ": {"along b": 0.44, "at 14° from c": 0.63, "at 14° from the normal to the bc plane": 1.0}, "electron_mass_within_layers_mₑ": 0.53, "electron_density_of_states_mass_mₑ": 0.62, "effective_density_of_conduction_states_at_300_K_per_cm3": 1.2e+19, "conduction_bottom_at": "Γ", "distance_to_the_next_conduction_band_eV": 0.5, "hole_mass_mₑ": 1.6, "hole_masses_by_direction_mₑ": {"at 2° from the normal to the bc plane": 0.71, "at 2° from c": 4.1, "along b": 4.8}, "hole_mass_within_layers_mₑ": 4.4, "hole_density_of_states_mass_mₑ": 2.5, "effective_density_of_valence_states_at_300_K_per_cm3": 1e+20, "valence_top_at": "Γ", "distance_to_the_next_valence_band_eV": 0.31}, "structure": {"cell": {"a": 5.815, "b": 3.821, "c": 6.702, "beta": 89.28}, "sites": [["Ca", "1a", 0, 0, 0], ["Mg", "1f", 0, 0.5, 0.5], ["Cl", "2m", 0.2338, 0, 0.646], ["Cl", "2n", 0.2446, 0.5, 0.1883]], "relaxed_in": "r²SCAN+rVV10", "starting_structure": "a calculated one from the Alexandria database"}, "ground_state": {"method": "r²SCAN+rVV10", "program": "dft", "energy_above_hull_meV_per_atom": 40, "magnetic_order": "none"}, "run_times": {"this_property": ["r²SCAN+rVV10 single point with band energies (6 atoms, 60 k-points, bands at 99 k-points): 10 s on 4 vCPUs (Intel Xeon).", "r²SCAN+rVV10 single point with band energies, 4 runs (6 atoms, 60 k-points): from 4 s (bands at 258 k-points) to 10 s (bands at 320 k-points) on 16 vCPUs (Intel Xeon), summing to 25 s.", "BoltzTraP2, band interpolation and Boltzmann transport (6 atoms, 4 bands, 614 irreducible k-points): 7 s on 4 vCPUs (Intel Xeon).", "Together these used 7.8 vCPU-minutes."]}}